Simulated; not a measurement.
{"formula": "CaFe4Sn6", "space_group": "Fmm2", "property": "electric field gradients and quadrupole couplings", "method": {"name": "r²SCAN", "program": "dft", "known_error": "In our tests on 74 crystals, none a known magnet or with a U, 83 quadrupole couplings lay typically 10% from the measured ones, but small ones can be far off, and in four salts with nearly degenerate d orbitals Fe's Mössbauer splittings were mostly 1.6 to 3 times too large."}, "notes": ["The gradients are for atoms at rest. Vzz is the tensor's principal value of largest size. A coupling is the size of eQVzz/h, for the isotope's tabulated quadrupole moment Q (Stone, IAEA, INDC(NDS)-0833, 2021). A site's number counts its element's sites in the structure's order.", "Spin–orbit coupling is left out, which can move the gradients at and beside Sn. In our tests it moved some heavy elements' by next to nothing, and Bi's in Bi₂Se₃ by over half.", "The gradients are those of the magnetic state, whose order, uneven filling of the orbitals or slight distortion can give a site a gradient or an asymmetry that the structure's symmetry forbids. Where it makes a site's atoms differ, the largest is given. An NQR line leaves out the hyperfine field of that order, which would split it.", "The remaining notes are on the crystal's structure and ground state.", "r²SCAN puts the magnetic metals Cr, Fe and Co too low in energy beside many of their compounds, so one that has been made can seem unstable, most of all where that element is among its competing phases. r²SCAN puts grey tin, the reference for Sn, about 0.1 eV per atom too far below white tin, the metal (against the real difference in Mehl et al., arXiv:2010.07168). So a metal's formation energy can be about 0.1 eV too high for each Sn atom, as our fit to measured intermetallics also finds, with a wide scatter. That changes its energy above the hull only where elemental Sn is a competing phase.", "r²SCAN can give a metal moments that are too large, or that the real one lacks, and can choose the wrong order."], "caution": "The crystal's structure or ground state is in some doubt; see the notes after the results.", "structure": {"cell": {"a": 9.508, "b": 9.858, "c": 9.585}, "sites": [["Ca", "4a", 0, 0, 0], ["Fe", "8c", 0, 0.1545, 0.4429], ["Fe", "8d", 0.1482, 0, 0.5821], ["Sn", "8b", 0.25, 0.25, 0.0093], ["Sn", "8c", 0, 0.1954, 0.7233], ["Sn", "8d", 0.1821, 0, 0.2967]], "relaxed_in": "r²SCAN", "starting_structure": "a calculated one from the Alexandria database"}, "values": {"sites": {"Ca": {"Vzz_1e21_V_per_m2": 1.7, "asymmetry": 0.18, "Vzz_axis": "along c", "isotope": "43Ca", "quadrupole_coupling_size_MHz": 1.67, "highest_NQR_line_MHz": 0.357}, "Fe1": {"Vzz_1e21_V_per_m2": -2.83, "asymmetry": 0.76}, "Fe2": {"Vzz_1e21_V_per_m2": -3.94, "asymmetry": 0.45}, "Sn1": {"Vzz_1e21_V_per_m2": 19.2, "asymmetry": 0.56}, "Sn2": {"Vzz_1e21_V_per_m2": -19.6, "asymmetry": 0.35}, "Sn3": {"Vzz_1e21_V_per_m2": -23.0, "asymmetry": 0.19}}}, "ground_state": {"method": "r²SCAN", "program": "dft", "energy_above_hull_meV_per_atom": 156, "magnetic_order": "antiferromagnetic", "kind_of_order_is_decided_in_this_method": false}, "notes_on_the_results": {"notes": ["At Fe1, Fe2, Sn1, Sn2 and Sn3, a coarser mesh of k-points may change the gradient by up to a quarter, or by 0.04 × 10²¹ V/m² where it is small.", "The remaining notes are on the crystal's structure and ground state.", "The crystal's relaxation began in space group Cm with 11 atoms in the primitive cell, and ended within 0.03 Å of the higher symmetry of space group Fmm2.", "The magnetic order is undecided, since the lowest states are too close to rank with confidence.", "Against the structure on which the magnetic orders were first compared, the lowest one's relaxation strains the crystal by up to 2.8% and shifts atoms by up to 0.08 Å."]}, "run_times": {"this_property": ["r²SCAN single point with electric field gradients, 2 runs (22 atoms, spin-polarised): 81 s (192 k-points) and 6.8 min (440 k-points) on 16 vCPUs."]}}